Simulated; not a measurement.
{"formula": "Li2CeSnCl8", "space_group": "P-1", "property": "band gap", "method": {"name": "HSE06, without phonons or spin–orbit coupling, but for the values that name the coupling", "program": "dft", "known_error": "In our three tests on gaps that end in an empty f level, HSE06 without spin–orbit coupling lay 0 to 1.1 eV above the measured optical gap."}, "notes": ["The change that spin–orbit coupling makes to the gap is from HSE06 made self-consistent with it.", "Coordinates of k are in the reciprocal axes of the conventional cell."], "values": {"band_gap_eV": 1.31, "gap_type": "indirect", "valence_top_at": "zone-boundary point k = (0.5, 0, −0.5)", "conduction_bottom_at": "zone-boundary point k = (0.5, −0.5, 0)", "least_direct_gap_eV": 1.39, "least_direct_gap_at": "zone-boundary point k = (0.5, 0, −0.5)", "band_gap_with_spin_orbit_eV": 1.2, "least_direct_gap_with_spin_orbit_eV": 1.25}, "structure": {"cell": {"a": 6.295, "b": 6.461, "c": 8.416, "alpha": 107.67, "beta": 90.14, "gamma": 101.54}, "sites": [["Li", "2i", 0.4539, 0.6454, 0.6739], ["Ce", "1a", 0, 0, 0], ["Sn", "1b", 0, 0, 0.5], ["Cl", "2i", 0.1134, 0.7684, 0.1829], ["Cl", "2i", 0.0996, 0.7425, 0.702], ["Cl", "2i", 0.3869, 0.2511, 0.0518], ["Cl", "2i", 0.4108, 0.2608, 0.5594]], "relaxed_in": "r²SCAN+rVV10", "starting_structure": "a calculated one from the Alexandria database"}, "ground_state": {"method": "r²SCAN+rVV10", "program": "dft", "energy_above_hull_meV_per_atom": 128, "band_gap_eV": 0.49, "band_gap_with_spin_orbit_eV": 0.4, "magnetic_order": "none"}, "run_times": {"this_property": ["HSE06 single point with band energies (12 atoms, 60 k-points, bands at 7 k-points): 2.9 min on 32 vCPUs (Intel Xeon).", "HSE06 single point with band energies (12 atoms, 12 k-points, bands at 3 k-points): 45 s on 16 vCPUs (AMD EPYC).", "HSE06+SOC single point with band energies (12 atoms, 12 k-points, bands at 3 k-points): 4.7 min on 16 vCPUs (Intel Xeon).", "Together these used 3.0 vCPU-hours."]}}